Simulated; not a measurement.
{"formula": "SrTiSn3", "space_group": "P6_3/mmc", "property": "electric field gradients and quadrupole couplings", "method": {"name": "r²SCAN", "program": "our DFT code", "known_error": "In our tests on 74 crystals, none a known magnet or with a U, 83 quadrupole couplings lay typically 10% from the measured ones, but small ones can be far off, and in four salts with nearly degenerate d orbitals Fe's Mössbauer splittings were mostly 1.6 to 3 times too large."}, "notes": ["The gradients are for atoms at rest. Vzz is the tensor's principal value of largest size. A coupling is the size of eQVzz/h, for the isotope's tabulated quadrupole moment Q (Stone, IAEA, INDC(NDS)-0833, 2021).", "Spin–orbit coupling is left out, which can move the gradients at and beside Sn. In our tests it moved some heavy elements' by next to nothing, and Bi's in Bi₂Se₃ by over half.", "The gradients are those of the magnetic state, whose order, uneven filling of the orbitals or slight distortion can give a site a gradient or an asymmetry that the structure's symmetry forbids. Where it makes a site's atoms differ, the largest is given. An NQR line leaves out the hyperfine field of that order, which would split it."], "caution": "Some of these results are doubtful; see the notes after them.", "structure": {"cell": {"a": 6.947, "c": 6.352}, "sites": [["Sr", "2c", "1/3", "2/3", 0.25], ["Ti", "2a", 0, 0, 0], ["Sn", "6h", 0.808, 0.616, 0.25]], "relaxed_in": "r²SCAN", "starting_structure": "a calculated one from the Alexandria database"}, "values": {"sites": {"Sr": {"Vzz_1e21_V_per_m2": 0.4, "asymmetry": 0.01, "isotope": "87Sr", "quadrupole_coupling_size_MHz": 2.92, "highest_NQR_line_MHz": 0.486}, "Ti": {"Vzz_1e21_V_per_m2": -2.7, "asymmetry": 0.02, "Vzz_axis": "along c", "isotope": "49Ti", "quadrupole_coupling_size_MHz": 16.1, "highest_NQR_line_MHz": 3.45}, "Sn": {"Vzz_1e21_V_per_m2": 6.72, "asymmetry": 0.85}}}, "ground_state": {"method": "r²SCAN", "program": "our DFT code", "energy_above_hull_meV_per_atom": 61, "magnetic_order": "antiferromagnetic", "kind_of_order_is_decided_in_this_method": false}, "repeats": [{"of": "a calculation of field gradients", "report": ["Electric field gradients at Ti, by VASP in r²SCAN, for the crystal at rest. Vzz is the tensor's principal value of largest size, in 10²¹ V/m², and η its asymmetry. C_Q is the size of eQVzz/h, for ⁴⁹Ti, which has spin 7/2 and Q = +247 mb. Every atom is held where it was in our DFT code's calculation of the field gradients.", "Ti: Vzz = −2.77 along c and η = 0.01, so ⁴⁹Ti has C_Q = 16.6 MHz and its highest NQR line at 3.55 MHz.", "Vzz at other sites: Sr +0.42, Sn +6.59.", "Spin–orbit coupling is left out, which can move the gradients at and beside Sn.", "In our tests in r²SCAN, gradients of over 10²¹ V/m² differed between the two codes by 2.5% in the median, and by 14% or more at one site in ten.", "The number of sites follows from the structure, which the repeat holds, so it isn't checked."]}], "notes_on_the_results": {"notes": ["At Sr and Sn, a coarser mesh of k-points may change the gradient by up to a quarter, or by 0.04 × 10²¹ V/m² where it is small.", "Where the asymmetry is near 1, Vzz's sign and axis say little.", "The remaining notes are on the crystal's structure and ground state.", "The magnetic order is undecided, since the lowest states are too close to rank with confidence. Only some starts reach its moments, and DFT often gives such a metal moments that the real one lacks, so this one's may not be real."]}, "run_times": {"this_property": ["Our DFT code, r²SCAN single point with electric field gradients, 2 runs (20 atoms, spin-polarised): 63 s (180 k-points) and 1.7 min (392 k-points) on 16 vCPUs (AMD EPYC)."]}}